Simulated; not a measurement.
{"formula": "Mg2Ru2As", "space_group": "P4/mbm", "property": "Bader charges", "method": {"name": "r²SCAN, with Bader's analysis of the density", "program": "our DFT code", "known_error": "In our tests on over 100 crystals, our DFT code's and VASP's mean charges of an element differed by 0.01 e in the median, and by about 0.3 e at most, in perchlorates, where our DFT code's match a calculation with all the electrons."}, "notes": ["A Bader charge is not an oxidation state: in a salt it's usually smaller, and in an alloy it also counts how the atoms share the space.", "Our own script averages the atoms' charges, and gives any maximum of the density on a bond between two like atoms of a non-metal or metalloid to those atoms.", "Electrons between the atoms, as in an electride, count as an atom's unless the density has a maximum there."], "structure": {"cell": {"a": 6.197, "c": 4.313}, "sites": [["Mg", "4g", 0.1631, 0.6631, 0], ["Ru", "4h", 0.3545, 0.8545, 0.5], ["As", "2b", 0, 0, 0.5]], "relaxed_in": "r²SCAN", "starting_structure": "a calculated one from the Alexandria database"}, "values": {"mean_charges_e": {"Mg": 1.57, "Ru": -1.33, "As": -0.49}, "mean_basin_volumes_Å3": {"Mg": 6.1, "Ru": 25.0, "As": 20.6}}, "ground_state": {"method": "r²SCAN", "program": "our DFT code", "energy_above_hull_meV_per_atom": 124, "magnetic_order": "none"}, "run_times": {"this_property": ["Our DFT code, r²SCAN single point with Bader charges (10 atoms, 512 k-points): 27 s on 4 vCPUs (AMD EPYC)."]}}